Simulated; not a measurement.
{"formula": "Nb3I7Cl", "space_group": "P3m1", "property": "electric field gradients and quadrupole couplings", "method": {"name": "r²SCAN+rVV10", "program": "dft", "known_error": "In our tests on 74 crystals, none a known magnet or with a U, 83 quadrupole couplings lay typically 10% from the measured ones, but small ones can be far off, and in four salts with nearly degenerate d orbitals Fe's Mössbauer splittings were mostly 1.6 to 3 times too large."}, "notes": ["The gradients are for atoms at rest. Vzz is the tensor's principal value of largest size. A coupling is the size of eQVzz/h, for the isotope's tabulated quadrupole moment Q (Stone, IAEA, INDC(NDS)-0833, 2021). A site's number counts its element's sites in the structure's order.", "Spin–orbit coupling is left out, which can move the gradients at and beside I. In our tests it moved some heavy elements' by next to nothing, and Bi's in Bi₂Se₃ by over half.", "The gradients are those of the magnetic state, whose order, uneven filling of the orbitals or slight distortion can give a site a gradient or an asymmetry that the structure's symmetry forbids. Where it makes a site's atoms differ, the largest is given. An NQR line leaves out the hyperfine field of that order, which would split it.", "The remaining notes are on the crystal's structure and ground state.", "r²SCAN+rVV10 can choose the wrong magnetic order, or give one to a crystal that really has none."], "caution": "Some of these results are doubtful; see the notes after them.", "structure": {"cell": {"a": 7.554, "c": 6.912}, "sites": [["Nb", "3d", 0.2043, 0.7957, 0], ["I", "1a", 0, 0, 0.2087], ["I", "3d", 0.5002, 0.4998, 0.2762], ["I", "3d", 0.8306, 0.1694, 0.7719], ["Cl", "1b", "1/3", "2/3", 0.7419]], "relaxed_in": "r²SCAN+rVV10", "starting_structure": "a calculated one from the Alexandria database"}, "values": {"sites": {"Nb": {"Vzz_1e21_V_per_m2": -2.66, "asymmetry": 0.67, "isotope": "93Nb", "quadrupole_coupling_size_MHz": 20.6, "highest_NQR_line_MHz": 3.31}, "I1": {"Vzz_1e21_V_per_m2": -19.7, "asymmetry": 0.0, "isotope": "127I", "quadrupole_coupling_size_MHz": 327, "highest_NQR_line_MHz": 98.2}, "I2": {"Vzz_1e21_V_per_m2": -29.5, "asymmetry": 0.35, "isotope": "127I", "quadrupole_coupling_size_MHz": 490, "highest_NQR_line_MHz": 144}, "I3": {"Vzz_1e21_V_per_m2": -30.5, "asymmetry": 0.85, "isotope": "127I", "quadrupole_coupling_size_MHz": 507, "highest_NQR_line_MHz": 138}, "Cl": {"Vzz_1e21_V_per_m2": 0.61, "asymmetry": 0.0, "Vzz_axis": "along c", "isotope": "35Cl", "quadrupole_coupling_size_MHz": 1.21, "highest_NQR_line_MHz": 0.604}}}, "ground_state": {"method": "r²SCAN+rVV10", "program": "dft", "energy_above_hull_meV_per_atom": 21, "magnetic_order": "antiferromagnetic"}, "notes_on_the_results": {"notes": ["By Löwdin's projections, Cl's p orbital along the axis of Vzz holds 1.72 electrons, and the two across it 1.72 each on average. These counts move charge from anions to cations, so they compare only between sites with like neighbours, and to about 0.03 electron. In our tests an imbalance of under 0.2 electron followed the gradient poorly.", "Where the asymmetry is near 1, Vzz's sign and axis say little.", "The remaining notes are on the crystal's structure and ground state.", "In r²SCAN+rVV10, a gap as narrow as this crystal's is often half the real one, or less."]}, "run_times": {"this_property": ["r²SCAN+rVV10 single point with electric field gradients (22 atoms, 75 k-points, spin-polarised): 2.0 min on 16 vCPUs (Intel Xeon).", "r²SCAN+rVV10 single point (22 atoms, 75 k-points, spin-polarised): 2.3 min on 16 vCPUs (Intel Xeon).", "Together these used 70 vCPU-minutes."]}}